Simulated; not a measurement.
{"formula": "Sr2AlGeP", "space_group": "P2_1/m", "property": "point defect", "of": {"defect": "interstitial H"}, "method": {"name": "r²SCAN+rVV10 supercell at one k-point, searched from several starting structures in PBEsol, corrected for its size, and set against HSE06's band edges", "program": "VASP 6.6.1, with our DFT code for the band edges and the permittivity, and pydefect 0.10.1 for the correction", "known_error": "Hydrogen's levels were 0.07 eV from measured ones on average in eight semiconductors; formation energies were 0.5 eV off for Schottky and Frenkel pairs, nearly all in halides, and a like calculation of neutral oxygen vacancies was 0.8 eV off."}, "notes": ["Charges from +1 to −1 were calculated, in a supercell of 50 atoms whose images lie 10.9 Å apart. There, at one mean-value k-point, away from Γ, VASP relaxed eleven defect structures with PBEsol, and then, with r²SCAN+rVV10, the best at each charge that the defect held. A relaxation stops, often at its first step in the second functional, once it is predicted to gain under 4 meV more in the first or 8 meV in the second, and that gain is counted. One that runs out of steps may have up to 50 meV left. The size correction (after Kumagai and Oba) uses a static permittivity of 17 to 22 by axis.", "H₂ is taken as no richer than at 1000 K and 1 bar, and all else is at 0 K.", "Only its likeliest places were calculated, so a lower one may have been missed. Only the nearest neighbours are listed, so longer bonds may be left out."], "caution": "The crystal's structure or ground state is in some doubt; see the notes after the results.", "values": {"host_band_gap_eV": 0.68, "stable_charges": [1, -1], "transition_levels": [{"charges": "+1/-1", "above_valence_band_eV": 0.26, "below_conduction_band_eV": 0.43}], "formation_energy_with_fermi_level_at_valence_band_top_eV": {"+1": 0.54, "-1": 1.06}, "formation_energy_with_fermi_level_in_mid_gap_eV": 0.71, "growth_for_these_energies": {"favours_the_defect": "most", "chemical_potentials_from_elements_at_0_K_eV": {"H": -0.81}, "in_equilibrium_with": ["the phases into which the crystal would decompose, in its place", "solid SrAlGe (structure by analogy)", "solid SrAlGeH from the Materials Project"]}}, "structure": {"cell": {"a": 7.521, "b": 4.246, "c": 9.296, "beta": 107.16}, "sites": [["Sr", "2e", 0.176, 0.25, 0.4004], ["Sr", "2e", 0.2295, 0.25, 0.9625], ["Al", "2e", 0.5078, 0.25, 0.7311], ["Ge", "2e", 0.6812, 0.25, 0.3031], ["P", "2e", 0.8235, 0.25, 0.8238]], "relaxed_in": "r²SCAN+rVV10", "starting_structure": "a calculated one from the Alexandria database"}, "ground_state": {"method": "r²SCAN+rVV10", "program": "our DFT code", "energy_above_hull_meV_per_atom": 47, "magnetic_order": "none"}, "notes_on_the_results": {"notes": ["Aligned by the mean electrostatic potential, HSE06's valence-band top lies 0.20 eV below r²SCAN+rVV10's, and its conduction-band bottom 0.09 eV above r²SCAN+rVV10's, whose gap is 0.40 eV with the supercell's settings. Unless it is said below, a deep level stays put while those edges move, so its depth changes by that edge's shift.", "The level (+1/−1) takes more than one electron at once (negative U), and there the charge 0 lies 0.25 eV higher by a hydrogen-like estimate.", "At a charge of +1, it has 1 Ge at 1.62 Å. At a charge of −1, it has 1 Al at 1.70 Å and 2 Sr at 2.33 to 2.57 Å.", "These energies put the crystal 47 meV per atom above its competing phases of other formulas, so it is taken as level with them, which narrows the chemical potentials' range or fixes them. From H₂ gas at 1000 K and 1 bar, whatever else that would form, H⁺ costs 0.44 eV with the Fermi level at the valence-band top.", "The remaining notes are on the crystal's structure and ground state.", "In r²SCAN+rVV10, a gap as narrow as this crystal's is often half the real one, or less."]}, "run_times": {"this_property": ["Our DFT code, r²SCAN single point, 2 runs (10 atoms): 9 s (36 k-points) and 24 s (144 k-points) on 4 vCPUs (AMD EPYC).", "Our DFT code, r²SCAN single point with band energies (10 atoms, 84 k-points, bands at 142 k-points): 16 s on 16 vCPUs (AMD EPYC).", "Our DFT code, r²SCAN single point with band energies, 3 runs (10 atoms, 84 k-points): from 18 s to 19 s (both of those: bands at 30 k-points) on 4 vCPUs (AMD EPYC), summing to 55 s.", "Our DFT code, HSE06 single point with band energies (10 atoms, 48 k-points, bands at 4 k-points): 1.9 min on 16 vCPUs (Intel Xeon).", "Our DFT code, r²SCAN single point with band energies (10 atoms, 72 k-points, bands at 4 k-points): 12 s on 4 vCPUs (Intel Xeon).", "Our DFT code, r²SCAN DFPT Γ-point phonons, permittivity and Born charges with their ground state (10 atoms, 84 k-points, 360-point k-mesh for the density and further k-points of its own for the field's response): 4.4 min on 16 vCPUs (Intel Xeon).", "pydefect, finite-size charge corrections, 11 runs: 2 to 3 s each on 4 vCPUs (AMD EPYC), summing to 30 s.", "Its runs, timed or not, include those on the perfect crystal, and any on an element, but not those behind its hull of competing phases."]}}